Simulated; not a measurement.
{"formula": "FeTi4S8", "space_group": "C2/m", "property": "surface energy and work function", "of": {"face": "(2 0 -1)", "terminations": ["4 S, with 4 Ti at 1.42 Å beneath it as cut", "Fe, with 4 S at 1.45 Å beneath it as cut"]}, "method": {"name": "r²SCAN on a slab", "program": "dft", "known_error": "In our r²SCAN tests on four faces of Fe and Ni, work functions were 0.25 to 1.0 eV too low, and Fe's mean surface energy matched measurement; other magnets' are untested."}, "notes": ["The slab was started in the crystal's magnetic order, and no other was tried at the face.", "The surface stress is rough: in our test on one face of a metal, it went from 0.8 to 1.9 N/m with the mesh and the thickness.", "The moments are sizes, for each element's outermost atoms, however deep those lie. Each is within a sphere whose radius is about 0.4 of its atom's shortest bond, so a change in that bond at the face changes the value by that alone.", "The cut breaks 7.4 Fe–S (2.45 to 2.46 Å) and 2.5 Fe–Ti (2.90 Å) bonds per nm², for the two new faces together.", "The slab's two sides differ, so its energy and stress are their means, and any pair of numbers is in the order of the terminations.", "The slab is bare and stoichiometric. A learned potential (PET-OMat) chose its cut and starting positions, from which r²SCAN relaxed it, with its middle held. A reconstruction may have been missed, and no other thickness was tried.", "The remaining notes are on the crystal's structure and ground state.", "Without a U, r²SCAN can turn an insulating sulfide or selenide with moments into a metal, as r²SCAN did GaV₄S₈ in our tests, though most such metals had no gap in HSE06 either.", "r²SCAN can give a metal moments that are too large, or that the real one lacks, and can choose the wrong order."], "values": {"mean_surface_energy_J_per_m2": 0.41, "work_function_eV": [5.68, 3.8], "mean_tensile_surface_stress_averaged_over_directions_N_per_m": -0.4, "outer_atoms_move_out_from_slab_middle_A": [{"S": -0.02}, {"Fe": -0.51}], "moment_within_spheres_of_topmost_atoms_μB": [{"Fe": 3.17}, {"Fe": 2.83}], "their_moment_within_spheres_in_the_crystal_μB": [{"Fe": 3.16}, {"Fe": 3.16}]}, "structure": {"cell": {"a": 11.51, "b": 6.867, "c": 8.221, "beta": 133.82}, "sites": [["Fe", "2a", 0, 0, 0], ["Ti", "4h", 0, 0.2598, 0.5], ["Ti", "4i", 0.2551, 0, 0.0065], ["S", "4i", 0.0356, 0, 0.331], ["S", "4i", 0.459, 0, 0.6675], ["S", "8j", 0.2091, 0.2481, 0.1684]], "relaxed_in": "r²SCAN", "starting_structure": "a calculated one from the Materials Project", "slab": {"atoms": 26, "thickness_A": 11.5, "surface_cell": {"a": 6.85, "b": 6.85, "gamma": 119.9}}}, "ground_state": {"method": "r²SCAN", "program": "dft", "energy_above_hull_meV_per_atom": 0, "magnetic_order": "ferromagnetic"}, "notes_on_the_results": {"notes": ["Another cut of this face gives 0.37 J/m²."]}, "run_times": {"this_property": ["The learned potential PET-OMat, first guess at the structure, which DFT may not use (13 atoms): 10 s on 4 vCPUs (AMD EPYC).", "The learned potential PET-OMat, screening and relaxations of candidate slabs, 3 runs (at most 96 atoms): from 55 s (1 face) to 4.6 min (14 faces) on 16 vCPUs (AMD EPYC), summing to 7.0 min.", "r²SCAN relaxation in a fixed cell, 4 runs (spin-polarised, cell with vacuum): from 77 s (26 atoms, 36 k-points, 6 steps) to 4.6 min (52 atoms, 24 k-points, 6 steps) on 16 vCPUs (AMD EPYC), summing to 9.1 min.", "r²SCAN single point, 8 runs (spin-polarised): from 51 s (13 atoms, 768 k-points) to 5.1 min (26 atoms, 480 k-points) on 16 vCPUs (AMD EPYC), summing to 21 min.", "Together these used 9.9 vCPU-hours.", "These runs were for 4 cuts of its faces together."]}}